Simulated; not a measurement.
{"material": "amorphous SiO₂/largely crystalline HfO₂ with an oxide layer of 75% Nb and 25% Al", "family": "dipole layers between amorphous silica and largely crystalline hafnia", "design": {"dopant": "Nb", "codopant": "Al", "share": 25}, "added_cations_1e14_per_cm2": {"Al": 1.81, "Nb": 5.44}, "method": "Learned potentials made this structure. NEP89 quenched the two films, and PET-MAD relaxed them, and then, with every mass set to 25 u, melted the middle of the stack at 5000 K, held it at 3200 K for 4.5 ps, cooled it to 1400 K in 9 ps and then to 100 K, and relaxed it. r²SCAN at 500 eV (PAW, Γ point, dipole correction) then relaxed it for up to 12 steps, towards 0.12 eV/Å. Atoms tagged 0 stayed where the potentials put them, and those tagged 2 moved as one body. The undoped stacks' and crystalline oxides' values were calculated beforehand in the DFT code, with the same PAW files. A threshold shift is the vacuum step of a blank, which is the same stack with a layer of HfO₂, less this stack's.", "check_against_measurements": "This method missed its check: for six elements, differences between mean shifts were 0.32 V off, where 0.25 was allowed and predicting no change gives 0.44. That supports a large change's direction, and not its size. The other quantities are unchecked. Measured with Al alone, in other stacks: +40 mV for each 10¹⁴/cm² (Suarez-Segovia et al., IEEE Electron Device Letters), and +0.12 V for 0.56 nm of its oxide (Zheng et al., IEEE Transactions on Electron Devices, 2022). No measured shift was compared for Nb.", "limits": "There is no silicon channel, gate metal or fixed charge, and the layer was put at the interface by hand. The potentials have no explicit long-range electrostatics. PET-MAD's energies favour large dipoles more than r²SCAN's do, so it probably exaggerates differences between layers. The slab's free faces can set its gap. The melt's height is fixed by an assumed volume for each oxide, which the added thickness mostly repeats.", "note": "This is one small glass. Its step scatters from glass to glass by 0.6 to 1.2 V, depending on the layer, so only the mean of many is a prediction. A state's shares are as the DFT code divides it among the atoms, and another division would give other shares.", "zero_of_the_shifts": "The blank only adds HfO₂ to HfO₂, which should shift nothing, yet its vacuum step lies 0.26 ± 0.05 V from that of the stack with no layer, for an unknown cause. So the zero of these shifts is unsure by about that much, and those from the blank were mostly more negative than the measured ones. This layer's mean shift is negative from the blank and positive from the stack with no layer, so the calculation doesn't show which way it moves a threshold.", "threshold_shift_of_all_cells_V": {"mean": -0.023, "standard_error": 0.067, "cells": 127, "mean_from_the_stack_with_no_layer": 0.238}, "r2SCAN": {"vacuum_step_hafnia_less_silica_eV": -1.565, "slab_gap_eV": 3.319, "highest_filled_state_shares": {"Si": 0.0, "O": 0.94, "Hf": 0.06, "Nb": 0.0, "Al": 0.0}, "lowest_empty_state_shares": {"Si": 0.0, "O": 0.42, "Hf": 0.58, "Nb": 0.0, "Al": 0.0}, "threshold_shift_V": 0.404, "largest_force_left_eV_per_angstrom": 0.128, "dopants": {"Al": {"effective_coordination_number": 4.42, "oxygen_bond_angstrom": 1.809, "share_of_its_oxygens_on_Si": 0.11, "share_of_its_oxygens_on_Hf": 0.89}, "Nb": {"effective_coordination_number": 4.36, "oxygen_bond_angstrom": 1.893, "share_of_its_oxygens_on_Si": 0.33, "share_of_its_oxygens_on_Hf": 0.59}}, "Si_O_Si_bridges": 41, "oxygens_on_one_Si": 15, "O_O_bonds": 0}, "structure_from_the_learned_potentials": {"cell_angstrom": [10.5, 10.5, 30.0], "elements": "Si Si O O Si O Si O Si Si O O O O O O Si O O Si O O Si O O O O O Si O O O O Si O O Si Si O O Si O Si Si O O Si Si O O O O O O Si O O O O O O O Si O O Si O Si Si O O Si O O O O O O Hf O Hf O O O Hf O O O O O O O Hf O O Hf O O O Hf O Hf Hf Hf Hf O Hf O Hf Hf O Hf O O O O O Hf O O Hf Hf O O Hf Hf O O O O O O O O O Hf Hf O O O Hf O Hf Hf O O O O Nb O O Nb O O O O O Al Nb Nb O O Al O O Nb O O Nb O", "tags": "01010000111000011101111001001111111001100001110001010110001110011110111022211112211121111122122211112122122121122121211221212111121112221121111211111111111111111111111111", "positions_angstrom": [[4.026, 0.804, 6.226], [8.803, 4.676, 10.555], [7.85, 9.579, 5.38], [8.086, 6.004, 9.954], [6.425, 9.243, 6.138], [7.815, 1.216, 8.594], [9.622, 6.257, 6.055], [5.628, 2.714, 8.873], [5.058, 8.201, 10.583], [2.746, 2.565, 10.699], [2.054, 10.018, 15.86], [0.784, 2.546, 5.535], [5.471, 4.987, 5.586], [0.204, 5.222, 5.355], [9.85, 6.064, 7.674], [6.118, 7.714, 9.506], [7.002, 2.198, 9.576], [1.972, 9.946, 9.651], [6.724, 6.075, 7.647], [6.679, 6.249, 9.226], [10.258, 4.574, 9.838], [3.536, 3.872, 10.227], [2.427, 5.914, 13.269], [9.876, 7.841, 5.708], [8.093, 5.905, 5.546], [4.863, 9.788, 10.586], [2.8, 4.302, 5.474], [1.184, 4.244, 7.548], [2.932, 0.928, 16.357], [6.471, 1.359, 10.832], [1.614, 6.259, 9.147], [2.105, 1.988, 9.342], [7.957, 3.377, 10.084], [4.72, 4.042, 9.154], [5.632, 5.177, 9.824], [3.598, 0.368, 7.76], [8.024, 10.09, 8.504], [2.218, 6.851, 10.516], [5.726, 7.754, 12.008], [4.524, 2.376, 6.07], [1.084, 0.961, 5.838], [5.212, 10.276, 5.754], [9.383, 9.387, 5.95], [8.845, 9.521, 11.486], [8.895, 4.808, 12.165], [3.85, 1.566, 11.328], [1.238, 4.073, 5.936], [2.177, 0.593, 8.548], [4.113, 4.438, 7.727], [5.537, 0.412, 12.94], [6.049, 7.687, 5.739], [3.661, 7.506, 10.24], [2.629, 0.649, 5.358], [8.11, 9.509, 10.02], [7.053, 0.852, 13.42], [6.734, 9.429, 7.74], [9.28, 9.691, 7.555], [1.032, 0.646, 7.426], [7.655, 6.525, 14.111], [1.631, 2.669, 11.868], [1.237, 7.998, 11.098], [10.432, 10.447, 5.257], [4.257, 4.004, 6.17], [8.086, 10.429, 12.594], [3.812, 6.664, 13.724], [1.251, 9.601, 11.059], [10.269, 10.226, 11.113], [0.467, 5.274, 8.568], [5.148, 0.641, 11.4], [9.093, 8.076, 12.149], [1.975, 10.245, 12.377], [6.55, 6.152, 6.053], [5.461, 9.803, 23.931], [7.927, 8.384, 22.589], [2.911, 9.926, 24.044], [9.645, 5.054, 14.756], [6.621, 6.632, 20.563], [0.076, 1.325, 21.966], [6.426, 2.209, 16.114], [10.434, 9.954, 24.087], [9.763, 1.38, 23.734], [8.719, 5.796, 17.331], [4.044, 6.713, 19.486], [9.107, 7.575, 19.632], [9.53, 4.717, 23.602], [9.554, 10.322, 19.858], [10.452, 1.388, 13.878], [0.956, 3.14, 20.302], [7.723, 2.011, 20.341], [0.216, 4.897, 21.965], [3.022, 6.584, 23.972], [7.951, 4.532, 22.418], [1.705, 3.015, 18.248], [0.526, 3.043, 23.881], [8.396, 6.41, 24.062], [6.682, 9.988, 22.361], [5.068, 3.418, 15.33], [2.655, 1.734, 14.864], [5.331, 4.955, 21.95], [7.862, 4.328, 13.848], [5.491, 1.328, 22.126], [0.405, 8.481, 19.801], [4.166, 8.266, 23.483], [1.856, 3.039, 22.355], [5.809, 1.391, 19.846], [2.679, 8.293, 22.068], [1.567, 9.99, 22.438], [9.004, 4.815, 19.882], [4.218, 1.08, 23.735], [9.611, 1.796, 20.017], [5.981, 4.968, 13.285], [9.588, 8.059, 23.639], [0.336, 6.469, 23.943], [10.148, 9.061, 17.789], [2.756, 4.831, 22.128], [10.102, 2.509, 18.167], [5.744, 1.77, 24.743], [4.819, 4.788, 19.961], [0.171, 8.292, 21.974], [8.613, 2.989, 24.443], [6.892, 6.358, 22.545], [5.351, 8.246, 19.673], [8.002, 0.9, 23.014], [1.208, 6.534, 20.202], [4.285, 4.967, 23.637], [2.399, 6.288, 18.23], [6.888, 7.7, 18.393], [1.58, 10.078, 20.409], [0.672, 4.964, 18.307], [3.442, 3.044, 23.806], [6.351, 4.773, 18.698], [3.351, 2.519, 17.025], [6.202, 1.8, 17.971], [5.514, 6.796, 23.919], [2.696, 1.175, 22.214], [1.649, 6.494, 22.374], [9.796, 4.277, 16.604], [5.269, 8.466, 21.777], [5.974, 4.322, 24.423], [4.592, 2.85, 20.17], [9.639, 6.986, 13.723], [6.849, 9.845, 20.196], [8.221, 9.222, 18.744], [6.803, 2.837, 23.504], [1.34, 6.987, 16.556], [5.763, 8.162, 14.996], [4.7, 8.678, 17.628], [2.084, 8.451, 18.543], [1.559, 1.384, 13.306], [6.901, 0.563, 15.022], [7.31, 9.921, 17.142], [3.27, 3.936, 15.62], [1.259, 3.629, 16.314], [1.106, 6.708, 13.67], [2.386, 5.735, 11.66], [8.022, 3.399, 15.891], [2.2, 0.797, 17.954], [2.756, 10.058, 19.086], [5.735, 6.779, 13.586], [0.76, 8.689, 16.318], [7.373, 2.438, 13.383], [2.548, 4.425, 13.928], [0.246, 4.918, 20.104], [9.984, 8.496, 14.996], [4.392, 10.224, 19.664], [7.822, 5.936, 18.962], [3.459, 5.452, 16.607], [4.508, 0.453, 16.155], [5.702, 9.441, 16.327], [2.998, 4.466, 19.007]]}, "structure_after_r2SCAN": {"cell_angstrom": [10.5, 10.5, 30.0], "elements": "Si Si O O Si O Si O Si Si O O O O O O Si O O Si O O Si O O O O O Si O O O O Si O O Si Si O O Si O Si Si O O Si Si O O O O O O Si O O O O O O O Si O O Si O Si Si O O Si O O O O O O Hf O Hf O O O Hf O O O O O O O Hf O O Hf O O O Hf O Hf Hf Hf Hf O Hf O Hf Hf O Hf O O O O O Hf O O Hf Hf O O Hf Hf O O O O O O O O O Hf Hf O O O Hf O Hf Hf O O O O Nb O O Nb O O O O O Al Nb Nb O O Al O O Nb O O Nb O", "tags": "01010000111000011101111001001111111001100001110001010110001110011110111022211112211121111122122211112122122121122121211221212111121112221121111211111111111111111111111111", "positions_angstrom": [[4.026, 0.804, 6.226], [8.806, 4.59, 10.563], [7.85, 9.579, 5.38], [8.112, 5.922, 9.945], [6.425, 9.243, 6.138], [7.815, 1.216, 8.594], [9.622, 6.257, 6.055], [5.628, 2.714, 8.873], [4.992, 8.02, 10.668], [2.762, 2.569, 10.602], [1.779, 9.714, 15.987], [0.784, 2.546, 5.535], [5.471, 4.987, 5.586], [0.204, 5.222, 5.355], [9.85, 6.064, 7.674], [6.165, 7.681, 9.642], [6.961, 2.134, 9.604], [1.913, 10.028, 9.728], [6.724, 6.075, 7.647], [6.711, 6.233, 9.233], [10.229, 4.478, 9.788], [3.584, 3.888, 10.243], [2.238, 5.489, 13.306], [9.876, 7.841, 5.708], [8.093, 5.905, 5.546], [4.716, 9.595, 10.743], [2.8, 4.302, 5.474], [1.184, 4.244, 7.548], [2.641, 0.634, 16.441], [6.386, 1.159, 10.74], [1.472, 6.33, 9.258], [2.175, 2.052, 9.209], [7.904, 3.283, 10.22], [4.742, 4.047, 9.146], [5.666, 5.161, 9.82], [3.598, 0.368, 7.76], [8.024, 10.09, 8.504], [2.189, 6.806, 10.623], [5.476, 7.449, 12.128], [4.524, 2.376, 6.07], [1.084, 0.961, 5.838], [5.212, 10.276, 5.754], [9.383, 9.387, 5.95], [8.797, 9.34, 11.473], [8.896, 4.763, 12.191], [3.805, 1.509, 11.238], [1.238, 4.073, 5.936], [2.177, 0.593, 8.548], [4.113, 4.438, 7.727], [5.437, 0.361, 12.938], [6.049, 7.687, 5.739], [3.664, 7.271, 10.19], [2.629, 0.649, 5.358], [8.12, 9.454, 9.991], [6.983, 0.646, 13.416], [6.734, 9.429, 7.74], [9.28, 9.691, 7.555], [1.032, 0.646, 7.426], [7.498, 6.31, 14.071], [1.569, 2.748, 11.657], [1.471, 8.074, 11.34], [10.432, 10.447, 5.257], [4.257, 4.004, 6.17], [7.951, 10.13, 12.616], [3.651, 6.067, 13.89], [1.265, 9.671, 11.181], [10.214, 10.074, 11.208], [0.467, 5.274, 8.568], [5.056, 0.528, 11.389], [9.053, 7.854, 12.057], [1.854, 10.511, 12.451], [6.55, 6.152, 6.053], [5.088, 9.519, 24.017], [7.553, 8.1, 22.674], [2.538, 9.642, 24.13], [9.436, 4.795, 14.847], [6.264, 6.346, 20.636], [-0.304, 1.034, 22.051], [6.19, 1.892, 16.193], [10.061, 9.67, 24.173], [9.389, 1.096, 23.82], [8.361, 5.484, 17.397], [3.671, 6.424, 19.62], [8.716, 7.306, 19.677], [9.156, 4.433, 23.687], [9.191, 10.029, 19.891], [10.299, 1.781, 13.709], [0.602, 2.856, 20.389], [7.394, 1.715, 20.445], [-0.158, 4.607, 22.049], [2.649, 6.3, 24.058], [7.577, 4.248, 22.503], [1.385, 2.723, 18.331], [0.153, 2.759, 23.966], [8.022, 6.126, 24.148], [6.309, 9.704, 22.447], [4.799, 3.097, 15.424], [2.378, 1.498, 15.007], [4.965, 4.663, 22.039], [7.783, 4.024, 13.826], [5.117, 1.044, 22.211], [0.021, 8.194, 19.87], [3.792, 7.982, 23.568], [1.482, 2.755, 22.441], [5.489, 1.092, 19.912], [2.305, 8.009, 22.154], [1.194, 9.706, 22.524], [8.64, 4.548, 19.966], [3.844, 0.796, 23.821], [9.277, 1.497, 20.088], [5.888, 4.602, 13.372], [9.214, 7.775, 23.725], [-0.038, 6.185, 24.029], [9.756, 8.746, 17.801], [2.383, 4.547, 22.213], [9.778, 2.197, 18.244], [5.37, 1.486, 24.829], [4.468, 4.498, 20.045], [-0.208, 8.0, 22.056], [8.24, 2.705, 24.529], [6.518, 6.074, 22.63], [4.995, 7.94, 19.771], [7.628, 0.616, 23.099], [0.822, 6.246, 20.29], [3.912, 4.683, 23.722], [2.056, 5.997, 18.319], [6.502, 7.419, 18.439], [1.205, 9.795, 20.494], [0.325, 4.676, 18.393], [3.068, 2.76, 23.891], [5.976, 4.504, 18.756], [3.085, 2.236, 17.158], [5.961, 1.51, 18.066], [5.141, 6.512, 24.004], [2.322, 0.891, 22.299], [1.276, 6.21, 22.46], [9.506, 4.001, 16.661], [4.906, 8.169, 21.87], [5.6, 4.038, 24.508], [4.278, 2.555, 20.232], [9.478, 6.683, 13.606], [6.497, 9.552, 20.273], [7.855, 8.938, 18.772], [6.43, 2.553, 23.589], [1.033, 6.697, 16.644], [5.454, 7.75, 15.117], [4.238, 8.287, 17.716], [1.698, 8.168, 18.644], [1.448, 1.719, 13.278], [6.81, 0.406, 15.016], [6.867, 9.628, 17.185], [3.018, 3.604, 15.723], [0.983, 3.338, 16.419], [0.922, 6.278, 13.733], [2.26, 5.598, 11.689], [7.754, 3.117, 15.884], [1.89, 0.522, 18.044], [2.391, 9.76, 19.175], [5.57, 6.418, 13.67], [0.452, 8.396, 16.373], [7.409, 2.193, 13.235], [2.226, 3.919, 13.911], [-0.117, 4.626, 20.184], [9.815, 8.174, 14.952], [4.039, 9.916, 19.728], [7.465, 5.644, 19.017], [3.133, 5.12, 16.725], [4.231, 0.135, 16.232], [5.279, 9.026, 16.449], [2.646, 4.178, 19.119]]}, "run_times": ["melt and quench of 2 cells with the learned potential PET-MAD, 64 runs (170 atoms): 2,141 to 6,332 s each on 4 vCPUs (AMD EPYC, Intel Xeon).", "r²SCAN relaxation, 128 runs (170 atoms): 119 to 1,205 s each on 16 vCPUs (AMD EPYC, Intel Xeon).", "HSE06 single point, 4 runs (170 atoms): 407 to 812 s each on 16 vCPUs (AMD EPYC)."]}